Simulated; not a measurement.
{"series": "Core levels after adsorption of the hydrides of Si, P, S and Cl on bare C54-TiSi₂(001)", "what_changes": "the element", "about": "These values are gathered from the members' own records, and the series may have further members that aren't given here. A pair of members is compared in the methods that have both. The methods disagree on it if two put it in opposite orders, each by more than any stated margin, and it's otherwise too close to tell if one is within that margin. Signs are counted likewise. A percentage is null where the mean size is within the margin. Agreement between methods doesn't show that they're right.", "quantities": [{"quantity": "shift of the named atom's line from the free molecule's, in eV", "methods_and_checks": ["Plane-wave PAW DFT in VASP 6.6.1, as the difference of total energies with and without a core hole, corrected on a surface for the hole's periodic images. Each functional takes the same structure, which r²SCAN+rVV10 in our DFT code relaxed, mostly from a learned potential's proposal. Each element's binding energies are tied to one measured line, so the functionals' agreement on their size shows little, and it's their changes between members that test them. The runs have a frozen core, and on our test molecules r²SCAN's 2p shifts of Al, Si, P and S were on average 6 to 7% larger than all-electron PySCF's, by up to 0.6 eV, and some metals' were off by as large a share or more. A small shift whose initial- and final-state parts nearly cancel can be off by a larger one. A member with unlike atoms of an element gives the sort that its note names. Unless the quantity names an element, that atom can be of another element from one member to the next, as the one that binds comes first. Outside metals each face has its own zero, its vacuum level, so a change of binding energy between faces includes that of their potentials, and spectra wouldn't show it as it stands. Members can differ in their site and coverage, and their own records have the known errors."], "members": [{"member": "SiH4", "note": "2p3/2 of Si in SiH4, bonded to 4 H, and to Ti of the surface; counted from free SiH4's Si bonded to 4 H; its sort is unchecked against measurements", "r²SCAN": -3.42, "RPBE": -3.5, "PBEsol": -3.29}, {"member": "PH3", "note": "2p3/2 of P in PH3, bonded to 3 H, and to Ti of the surface; counted from free PH3's P bonded to 3 H; its sort is unchecked against measurements", "r²SCAN": -2.16, "RPBE": -2.33, "PBEsol": -2.17}, {"member": "H2S", "note": "2p3/2 of S in H2S, bonded to 2 H, and to Ti of the surface; counted from free H2S's S bonded to 2 H; its sort is unchecked against measurements", "r²SCAN": -2.1, "RPBE": -2.31, "PBEsol": -2.13}, {"member": "HCl", "note": "2p3/2 of Cl in HCl, bonded to H, and to Ti of the surface; counted from free HCl's Cl bonded to H; its sort is unchecked against measurements", "r²SCAN": -2.47, "RPBE": -2.69, "PBEsol": -2.5}], "agreement": {"margin": 0.1, "all methods": {"on_each_member's_sign": {"agree": 4, "disagree": 0}, "on_each_pair's_order": {"agree": 5, "disagree": 0, "too_close_to_tell": 1}}, "RPBE against r²SCAN": {"on_each_member's_sign": {"agree": 4, "disagree": 0}, "on_each_pair's_order": {"agree": 5, "disagree": 0, "too_close_to_tell": 1}, "mean_difference": -0.17, "mean_absolute_difference_as_percent_of_the_mean_size": 6.7, "mean_absolute_difference_in_changes_between_members_as_percent_of_their_mean_size": 10.8}, "PBEsol against r²SCAN": {"on_each_member's_sign": {"agree": 4, "disagree": 0}, "on_each_pair's_order": {"agree": 5, "disagree": 0, "too_close_to_tell": 1}, "mean_difference": 0.015, "mean_absolute_difference_as_percent_of_the_mean_size": 2.0, "mean_absolute_difference_in_changes_between_members_as_percent_of_their_mean_size": 11.7}}}, {"quantity": "shift from the substrate's own line, of a surface atom that the species has changed, in eV", "methods_and_checks": ["Plane-wave PAW DFT in VASP 6.6.1, as the difference of total energies with and without a core hole, corrected on a surface for the hole's periodic images. Each functional takes the same structure, which r²SCAN+rVV10 in our DFT code relaxed, mostly from a learned potential's proposal. Each element's binding energies are tied to one measured line, so the functionals' agreement on their size shows little, and it's their changes between members that test them. The runs have a frozen core, and on our test molecules r²SCAN's 2p shifts of Al, Si, P and S were on average 6 to 7% larger than all-electron PySCF's, by up to 0.6 eV, and some metals' were off by as large a share or more. A small shift whose initial- and final-state parts nearly cancel can be off by a larger one. A member with unlike atoms of an element gives the sort that its note names. Unless the quantity names an element, that atom can be of another element from one member to the next, as the one that binds comes first. Outside metals each face has its own zero, its vacuum level, so a change of binding energy between faces includes that of their potentials, and spectra wouldn't show it as it stands. Members can differ in their site and coverage, and their own records have the known errors."], "members": [{"member": "SiH4", "note": "2p3/2 of surface Ti bonded to H and 7 Si, and to Si of the species; its sort is unchecked against measurements", "r²SCAN": 0.54, "RPBE": 0.49, "PBEsol": 0.47}, {"member": "PH3", "note": "2p3/2 of surface Ti bonded to 8 Si, and to P of the species; its sort is unchecked against measurements", "r²SCAN": 0.35, "RPBE": 0.32, "PBEsol": 0.33}, {"member": "H2S", "note": "2p3/2 of surface Ti bonded to 8 Si, and to S of the species; its sort is unchecked against measurements", "r²SCAN": 0.5, "RPBE": 0.46, "PBEsol": 0.46}, {"member": "HCl", "note": "2p3/2 of surface Ti bonded to 8 Si, and to Cl of the species; its sort is unchecked against measurements", "r²SCAN": 0.53, "RPBE": 0.49, "PBEsol": 0.49}], "agreement": {"margin": 0.1, "all methods": {"on_each_member's_sign": {"agree": 4, "disagree": 0}, "on_each_pair's_order": {"agree": 3, "disagree": 0, "too_close_to_tell": 3}}, "RPBE against r²SCAN": {"on_each_member's_sign": {"agree": 4, "disagree": 0}, "on_each_pair's_order": {"agree": 3, "disagree": 0, "too_close_to_tell": 3}, "mean_difference": -0.04, "mean_absolute_difference_as_percent_of_the_mean_size": 8.3, "mean_absolute_difference_in_changes_between_members_as_percent_of_their_mean_size": 10.0}, "PBEsol against r²SCAN": {"on_each_member's_sign": {"agree": 4, "disagree": 0}, "on_each_pair's_order": {"agree": 3, "disagree": 0, "too_close_to_tell": 3}, "mean_difference": -0.0425, "mean_absolute_difference_as_percent_of_the_mean_size": 8.9, "mean_absolute_difference_in_changes_between_members_as_percent_of_their_mean_size": 25.0}}}]}